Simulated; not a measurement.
{"formula": "CaNiRuGe2", "space_group": "I-4m2", "property": "relaxed structure and formation energy", "method": {"name": "r²SCAN", "program": "dft", "known_error": "On alloys and other crystals with few anions or none in our tests, it missed measured formation enthalpies by 0.05 eV per atom and volumes by 1.5% on average. Its competing phases and elements may have used one too. Put on one zero, their energies agreed within 0.13 meV per atom in nine of ten, but about one magnetic run in fifty ended in another state."}, "notes": ["A learned potential took the relaxation's first steps, and DFT finished it. No distortion of lower symmetry was looked for, except any that an order of spins or orbitals brings, so the crystal may be unstable against one.", "The hull is built from a list of measured and predicted phases of these elements, in the same method. Most of those were relaxed by a learned potential and then loosely by DFT, which in a few left the potential's cell as it was.", "In our tests the cohesive energies of 22 transition metals missed by 0.4 eV per atom on average, and a compound carries its elements' errors in proportion.", "The states at the Fermi level are averaged over about 0.1 eV.", "The formation energy is relative to fcc Ca, ferromagnetic fcc Ni, hcp Ru and diamond Ge.", "Our list of phases has no other structure of this formula, so none was compared."], "structure": {"cell": {"a": 4.033, "c": 10.527}, "sites": [["Ca", "2a", 0, 0, 0], ["Ni", "2c", 0, 0.5, 0.25], ["Ru", "2d", 0, 0.5, 0.75], ["Ge", "4e", 0, 0, 0.3728]], "relaxed_in": "r²SCAN", "before_relaxation": {"source": "a calculated one from the Open Quantum Materials Database", "space_group": "I-4m2", "cell": {"a": 4.066, "c": 10.537}, "sites": [["Ca", "2a", 0, 0, 0], ["Ni", "2c", 0, 0.5, 0.25], ["Ru", "2d", 0, 0.5, 0.75], ["Ge", "4e", 0, 0, 0.3735]]}}, "values": {"formation_energy_eV_per_atom": -0.571, "energy_above_hull_meV_per_atom": 0, "cohesive_energy_eV_per_atom": 4.73, "band_gap_eV": 0.0, "states_at_fermi_level_per_eV_per_atom": 0.32, "unenhanced_sommerfeld_coefficient_mJ_per_K2_per_mol_of_atoms": 0.75, "density_g_per_cm3": 6.69, "volume_Å3_per_atom": 17.12, "magnetic_order": "none", "dimensions_of_bonding": 3, "is_polar": false, "nearest_neighbours_Å": {"Ni–Ge": 2.4, "Ru–Ge": 2.4, "Ca–Ge": 3.15}, "neighbours": {"Ca": "8 Ge at 3.15 Å, 4 Ni at 3.32 Å and 4 Ru at 3.32 Å", "Ni": "4 Ge at 2.40 Å, 4 Ru at 2.85 Å and 4 Ca at 3.32 Å", "Ru": "4 Ge at 2.40 Å, 4 Ni at 2.85 Å and 4 Ca at 3.32 Å", "Ge": "2 Ni at 2.40 Å, 2 Ru at 2.40 Å, 1 Ge at 2.68 Å and 4 Ca at 3.15 Å"}, "lowest_mixture_of_other_formulas": [{"formula": "CaNi2Ge2", "space_group": "I4/mmm", "share_of_atoms": 0.5, "formation_energy_eV_per_atom": -0.557, "structure_is_from": "the Materials Project"}, {"formula": "CaRu2Ge2", "space_group": "I4/mmm", "share_of_atoms": 0.5, "formation_energy_eV_per_atom": -0.56, "structure_is_from": "the Materials Project"}], "energy_above_that_mixture_meV_per_atom": -13}, "notes_on_the_results": {"notes": ["The relaxed crystal is itself among the listed phases, one from Alexandria.", "No lower state came from starting with parallel or opposed spins."]}, "run_times": {"relaxation_and_ground_state": ["The learned potential PET-OMat, first guess at the structure, which DFT may not use (5 atoms): 8 s on 4 vCPUs (Intel Xeon).", "r²SCAN single point, 10 runs: from 7 s (5 atoms, 400 k-points, light settings) to 28 s (10 atoms, 200 k-points, spin-polarised, light settings) on 4 vCPUs (AMD EPYC), summing to 2.2 min.", "r²SCAN single point (10 atoms, 288 k-points, spin-polarised, light settings): 21 s on 16 vCPUs (AMD EPYC).", "r²SCAN relaxation, 2 runs (5 atoms, 5 steps): 14 s (512 k-points) and 23 s (972 k-points) on 4 vCPUs (AMD EPYC).", "r²SCAN single point with band energies (5 atoms, 512 k-points, bands at 210 k-points): 21 s on 4 vCPUs (AMD EPYC).", "Together these used 19 vCPU-minutes."]}}